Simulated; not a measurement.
{"formula": "Sr3TeO6", "space_group": "R-3", "property": "refractive index and optical absorption", "method": {"name": "r²SCAN by independent particles, moved to HSE06's gap, without excitons, local fields, phonons or spin–orbit coupling", "program": "dft", "known_error": "In our tests on 54 crystals with direct gaps over 1.2 eV, it missed the refractive index measured below the gap by 3% on average, while Abbe numbers were about a quarter too high, and absorption near the edge was often only half the measured."}, "notes": ["If p, d or f levels of Te form a band edge, spin–orbit coupling mixes them, which can brighten a weak or forbidden transition, though not one that parity forbids.", "The remaining notes are on the crystal's structure and ground state.", "The gap in r²SCAN is typically 20 to 30% too narrow, by our tests."], "caution": "The crystal's structure or ground state is in some doubt; see the notes after the results.", "structure": {"cell": {"a": 9.868, "c": 11.546}, "sites": [["Sr", "18f", 0.0375, 0.2689, 0.2088], ["Te", "3a", 0, 0, 0], ["Te", "3b", 0, 0, 0.5], ["O", "18f", 0.0251, 0.1705, 0.9012], ["O", "18f", 0.0264, 0.1769, 0.4072]], "relaxed_in": "r²SCAN", "starting_structure": "a calculated one from the Alexandria database"}, "values": {"refractive_index_at_long_wavelengths": 1.76, "electronic_permittivity": 3.1, "refractive_index_at_589_nm": 1.79, "refractive_index_at_589_nm_by_polarisation": {"across c": 1.79, "along c": 1.78}, "birefringence_at_long_wavelengths": 0.013, "birefringence_at_589_nm": 0.013, "abbe_number": 46, "onset_of_direct_absorption_at_1_per_μm_eV": 5.17, "onset_above_band_gap_eV": 0.62, "onset_of_direct_absorption_at_10_per_μm_eV": 5.73, "direct_absorption_at_589_nm_per_μm": 0, "efficiency_of_an_ideal_solar_cell_0.5_μm_thick_by_direct_absorption_percent": 0.0}, "ground_state": {"method": "r²SCAN", "program": "dft", "energy_above_hull_meV_per_atom": 37, "magnetic_order": "none"}, "notes_on_the_results": {"notes": ["Every transition is moved up by 1.10 eV, which makes the least direct gap 4.70 eV, as in HSE06. The band gap in HSE06 is 4.54 eV, and without phonons nothing is absorbed between the two.", "The transition across r²SCAN's least direct gap, at Γ, is forbidden or nearly so: its Kane energy 2|p|²/m is under 0.01 eV. The first transition at that point whose mean Kane energy is 1 eV or more lies 0.53 eV higher.", "Direct absorption that is under 1 per μm, but can still matter in a thick piece, begins at the least direct gap of 4.70 eV.", "The polarisations' onsets lie close together: their spread, from where one reaches 1 per μm to where all do, is 0.02 eV.", "Up to 12 eV, the mean ε₂, smoothed by 0.1 eV, has peaks of 1.4 at 6.4 eV and 5.9 at 10.2 eV.", "The onsets share the error of HSE06's gap. In our tests on crystals other than halides to which it gave 4 to 6 eV, HSE06 missed 14 measured band gaps by 0.4 eV on average, nearly always too narrow, and 28 edges of absorption by as much, either way.", "The remaining notes are on the crystal's structure and ground state.", "The crystal lies 37 meV per atom above another structure of this formula, a measured one (COD 8104520) in space group P-1."]}, "run_times": {"this_property": ["HSE06 single point with band energies (20 atoms, 3×3×3 k-mesh, bands at 3 k-points): 31 s on 16 vCPUs (Intel Xeon).", "r²SCAN single point with independent-particle optics (20 atoms, 54 k-points, 179 bands, k·p interpolation between the k-points): 38 s on 4 vCPUs (AMD EPYC).", "r²SCAN single point with independent-particle optics (20 atoms, 54 k-points, 1 k-point for the optics, 67 empty bands): 13 s on 4 vCPUs (AMD EPYC).", "Together these used 12 vCPU-minutes."]}}